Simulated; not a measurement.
{"series": "Guests put into the same voids of amorphous WSi₂, in which only the guest changes", "guest": "Na", "host": "amorphous WSi₂", "what": "One extra Na atom, put in turn into each cell's roomiest void and the roomiest that lies 4.5 Å or more from that, and the lowest way that was found out of the place in which it comes to rest. That can be the site of a host atom, which it has pushed away. These are single hops, often uphill or with neighbours moving too, and not a path across the film.", "method": "Plane-wave PAW DFT in our DFT code, in neutral cells at the host's own lattice, with a Gaussian smearing of 0.1 eV and no vibrational terms. r²SCAN relaxed the atoms to about 0.025 eV/Å, and ran climbing-image elastic bands to 0.06, at the one k-point (¼, ¼, ¼) and without the program's default test that a top has only one unstable direction. Its energies are single points with a search for lower electronic states, on a shifted 2×2×2 mesh, with a smooth cutoff centred on 510 eV, and are extrapolated to no smearing. PBEsol and RPBE have the same structures, scaled to the host's volume in that functional, with no relaxation or search of their own, so a very low barrier can come out negative. They start from r²SCAN's state, or for a foreign guest from V to Ni afresh, with a moment on it.", "search": "The learned potential PET-MAD-S 1.6 let the guest fall, up to six times, to any lower state that it found within 2 Å or behind a barrier under 0.3 eV. It then pulled it in up to 16 directions until it rested in a well 2 Å or more away, and relaxed up to six of those paths. r²SCAN ran up to four of the lowest. From r²SCAN's start, another learned potential then made bands to up to 32 points around the guest, and r²SCAN ran up to three of the lowest. Where r²SCAN met a lower start, both searches proposed again from there, for up to six rounds in all. r²SCAN's lowest band from the last start that moves the guest 1.8 Å or more is given, with any that ends in a well preferred. In 1 of the voids a like guest's result pointed to a much lower path or site, so its path, or its whole structure with this guest in its place, was tried too, with more rounds from any lower start. ", "definitions": "The solution energy is the cell's with the guest, less the host's and that of an atom of the guest's element. Where the host relaxed to a lower state once the guest was taken out, that state is the reference (host_settled_by_eV). The barrier is the path's top over its start, and the top over the element is the sum of those two. Any settling of the glass along the path counts in its top and end. Where the guest's resting place includes the chief moves of a still lower state, which the same cell reached once a guest was taken out in another run, that one is the reference (host_settled_in_another_run_by_eV). An element's reference is its crystal, relaxed in each functional: body-centred cubic Na. A rate is (kT/h) exp(−barrier/kT), with that prefactor assumed, for a guest that is already at the start. It ignores the hop back, and so is no rate of diffusion. Neighbours lie within 0.45 Å of the sum of the two covalent radii. Charges and volumes are Bader's, and are null where the program warned of unstable basins at or beside the guest, and for Be, whose charges proved erratic. Moments are Hirshfeld's, and in a host that is otherwise no magnet a small one on the cell alone may be an artefact. atoms_near lists those within 3.6 Å of the guest, by their x, y and z from it in Å. band is at the one k-point, and gives each image's distance of the guest from its start in Å, and its energy in eV. Of the other bands, an unfinished one was usually stopped as too high, so its top is no saddle, and one to no well ends under 0.05 eV below its top. band's_warnings are the program's own codes. estimated_change_at_a_relaxed_volume_eV comes from the pressures and the bulk modulus, and isn't included in any value.", "lab_check": "This missed its check. It rests on three loose measurements of Cu's activation energy, with a mark of 25% on average. The last probably includes the energy of solution, and our mean top over the element is 58% under it. We found no value that we could use for amorphous Ta–N, Ta–Si–N, Ti–Si–N, W–N or a carbide. In 32 scored cases in metallic glasses the same barrier was on average 53% off, and too low in all. So these single hops' barriers and rates shouldn't be taken for those of long-range diffusion. No solution energy was checked.", "known_errors": "Sites differ, so in nitrides and carbides a case's mean solution energy has a standard error of about 0.24 eV (34% of its typical size), and its mean barrier one of 0.23 eV (18%). In other hosts those are 0.16 eV (26%) and 0.18 eV (16%). A missed path leaves a barrier too high, and a missed site leaves a solution energy too high and usually its barrier too low. A settling of the glass that no run exposed counts as binding, and leaves a solution energy too low. The later rounds of the search lowered the first round's top by over 0.1 eV in 161 of 791 voids. In 5% of hops the motion across the top is chiefly the host's, so the barrier of the guest's own step may differ. In 15 cases, a search twice as hard from another seed moved 90 solution energies by a mean of 0.24 eV (31% of their mean size): 22 down and 14 up by over 0.1 eV, and at worst by 2.0. It moved 88 barriers by a mean of 0.29 eV (22% of their mean size): 22 down and 24 up by over 0.1 eV, and at worst by 2.5. It moved those 15 cases' mean barriers by a mean of 0.16 eV (12% of their mean size). Going from the one k-point to the mesh moved 1309 barriers of voids and vacancies by a mean of 0.05 eV (5% of their mean size), and a 3×3×3 mesh then moved 16 voids' barriers by a mean of 0.02 eV (1% of their mean size). VASP's r²SCAN, on the same structures, differed from 23 barriers by a mean of 0.005 eV (0.5% of their mean size). The test of a top's order left 13 voids' barriers unchanged, 12 of them in metallic glasses. Three more, in trial cells of nitrides, gave no comparison, as the repeat found a lower start. No larger cell was tried.", "the_host": {"cells": "3 periodic cells with no surface, chosen from four or five for a low energy and no strong Bragg peak, though so small a cell can be partly ordered or demixed. Learned potentials quenched them from the melt (NEP89, under 1 GPa, at about 2 and 10 K/ps). The learned PET-MAD-S 1.6 annealed each briefly and kept whichever of 580 or more local disturbances, swaps of unlike atoms among them, lowered it, and r²SCAN relaxed it to about zero stress. Such a glass can still settle further, and a deposited film can be more porous, less pure or crystalline.", "atoms_in_a_cell": {"Si": 72, "W": 36}, "in_r²SCAN_without_spin": {"density_g_cm3": 9.02, "one_cell's_rough_bulk_modulus_GPa": 180, "states_at_the_Fermi_level_per_eV_and_atom": 0.32, "mean_Bader_charges_e": {"Si": -0.1, "W": 0.2}}}, "over_the_voids": {"solution_energy_eV": {"count": 6, "mean": {"PBEsol": 0.95, "RPBE": 1.01}, "r²SCAN's_range": [0.1], "r²SCAN's_standard_error": 0.18, "methods'_agreement_beyond_0.05_eV": {"on_each_member's_sign": {"agree": 6, "disagree": 0}, "on_each_pair's_order": {"agree": 11, "disagree": 0, "too_close_to_tell": 4}}}, "barrier_eV": {"count": 6, "mean": {"r²SCAN": 1.73, "PBEsol": 1.62, "RPBE": 1.56}, "r²SCAN's_range": [2.38], "r²SCAN's_standard_error": 0.17, "methods'_agreement_beyond_0.05_eV": {"on_each_member's_sign": {"agree": 6, "disagree": 0}, "on_each_pair's_order": {"agree": 14, "disagree": 0, "too_close_to_tell": 1}}}, "top_over_the_element_eV": {"count": 6, "mean": {"r²SCAN": 2.56, "PBEsol": 2.57, "RPBE": 2.58}, "r²SCAN's_range": [2.19, 2.83], "r²SCAN's_standard_error": 0.1, "methods'_agreement_beyond_0.05_eV": {"on_each_member's_sign": {"agree": 6, "disagree": 0}, "on_each_pair's_order": {"agree": 10, "disagree": 4, "too_close_to_tell": 1}}}}, "voids": [{"cell": 1, "solution_energy_eV": {"r²SCAN": 0.84, "PBEsol": 1.02, "RPBE": 1.05}, "barrier_eV": {"r²SCAN": 1.6, "PBEsol": 1.36, "RPBE": 1.37}, "top_over_the_element_eV": {"r²SCAN": 2.43, "PBEsol": 2.39, "RPBE": 2.42}, "end_over_start_eV": {"r²SCAN": 1.45, "PBEsol": 1.18, "RPBE": 1.15}, "log10_of_the_hop's_rate_per_s": {"100 °C": {"r²SCAN": -8.7, "PBEsol": -5.5, "RPBE": -5.7, "spread": 3.2}, "400 °C": {"r²SCAN": 1.2, "PBEsol": 2.9, "RPBE": 2.9, "spread": 1.7}}, "in_r²SCAN": {"start's_distance_from_the_void_Å": 0.4, "at_the_start": {"neighbours": {"Si": {"count": 9, "shortest_Å": 2.51, "mean_Å": 2.75}, "W": {"count": 6, "shortest_Å": 3.05, "mean_Å": 3.31}}, "charge_e": 0.77, "volume_Å³": 6.6, "moment_μB": 0.0}, "host_atoms_displaced_over_1_Å_at_the_start": {"Si": 2}, "rise_in_the_cell's_pressure_on_insertion_GPa": 2.12, "estimated_change_at_a_relaxed_volume_eV": {"solution_energy": -0.12, "barrier": 0.05}, "at_the_top": {"neighbours": {"Si": {"count": 7, "shortest_Å": 2.53, "mean_Å": 2.75}, "W": {"count": 4, "shortest_Å": 2.82, "mean_Å": 3.04}}, "charge_e": 0.76, "volume_Å³": 6.9, "moment_μB": 0.0}, "moving_most_across_the_top": "Si, 2.8 Å from the guest", "at_the_end": {"neighbours": {"Si": {"count": 6, "shortest_Å": 2.73, "mean_Å": 2.86}, "W": {"count": 6, "shortest_Å": 2.77, "mean_Å": 3.27}}, "charge_e": 0.78, "volume_Å³": 7.4, "moment_μB": 0.0}, "jump_Å": 1.97, "neighbours_left_behind": 6, "other_atoms_that_moved_over_1_Å": ["Si 2.0", "Si 1.9", "Si 1.4", "Si 1.1"], "band": [[0.0, 0.0], [0.1, 0.1], [0.1, 0.3], [0.2, 0.36], [0.3, 0.38], [0.3, 0.38], [0.6, 1.01], [0.9, 1.43], [1.1, 1.6], [1.5, 1.5], [2.0, 1.45]], "other_bands'_tops_eV": ["1.91", "1.52 (to no well)", "2.26 (unfinished)", "2.33 (unfinished)", "3.42 (unfinished)"], "moved_with_spin": false, "rise_in_the_cell's_pressure_from_start_to_top_GPa": -0.5}}, {"cell": 1, "took_the_site_of_a_host_atom": "Si", "doubts": ["Some of these results are doubtful; see the notes after them."], "barrier_eV": {"PBEsol": 0.67, "RPBE": 0.77}, "end_over_start_eV": {"PBEsol": 0.55, "RPBE": 0.64}, "log10_of_the_hop's_rate_per_s": {"100 °C": {"r²SCAN": -3.4, "PBEsol": 3.9, "RPBE": 2.4, "spread": 7.3}, "400 °C": {"r²SCAN": 4.1, "PBEsol": 8.2, "RPBE": 7.4, "spread": 4.1}}, "host_settled_in_another_run_by_eV": {"r²SCAN": 0.3}, "in_r²SCAN": {"start's_distance_from_the_void_Å": 3.0, "at_the_start": {"neighbours": {"Si": {"count": 7, "shortest_Å": 2.54, "mean_Å": 2.85}, "W": {"count": 5, "shortest_Å": 3.03, "mean_Å": 3.22}}, "charge_e": 0.78, "volume_Å³": 7.3, "moment_μB": 0.0}, "host_atoms_displaced_over_1_Å_at_the_start": {"Si": 3}, "rise_in_the_cell's_pressure_on_insertion_GPa": 2.22, "estimated_change_at_a_relaxed_volume_eV": {"solution_energy": -0.2, "barrier": 0.07}, "at_the_top": {"neighbours": {"Si": {"count": 8, "shortest_Å": 2.44, "mean_Å": 2.73}, "W": {"count": 6, "shortest_Å": 3.0, "mean_Å": 3.29}}, "charge_e": 0.76, "volume_Å³": 6.6, "moment_μB": 0.0}, "moving_most_across_the_top": "Si, 7.4 Å from the guest", "at_the_end": {"neighbours": {"Si": {"count": 8, "shortest_Å": 2.46, "mean_Å": 2.74}, "W": {"count": 5, "shortest_Å": 3.04, "mean_Å": 3.19}}, "charge_e": 0.76, "volume_Å³": 6.7, "moment_μB": 0.0}, "jump_Å": 2.19, "neighbours_left_behind": 6, "other_atoms_that_moved_over_1_Å": ["Si 2.0", "Si 1.2", "Si 1.2"], "band": [[0.0, 0.0], [0.2, 0.11], [0.4, 0.32], [0.6, 0.12], [1.1, 0.3], [1.7, 0.55], [1.8, 0.62], [1.9, 0.86], [2.1, 1.21], [2.2, 1.27], [2.2, 1.16]], "other_bands'_tops_eV": ["2.31", "2.54 (unfinished)", "2.64 (unfinished)", "2.70 (unfinished)"], "proposed_paths_that_gave_no_band": 1, "moved_with_spin": false, "rise_in_the_cell's_pressure_from_start_to_top_GPa": -0.52}, "notes_on_the_results": {"doubts": ["The motion across the top is chiefly that of other atoms, so the barrier of the hopping atom's own step may differ."]}}, {"cell": 2, "solution_energy_eV": {"r²SCAN": 0.1, "PBEsol": 0.13, "RPBE": 0.34}, "barrier_eV": {"r²SCAN": 2.38, "PBEsol": 2.41, "RPBE": 2.32}, "top_over_the_element_eV": {"r²SCAN": 2.48, "PBEsol": 2.53, "RPBE": 2.67}, "end_over_start_eV": {"r²SCAN": 1.52, "PBEsol": 1.53, "RPBE": 1.48}, "log10_of_the_hop's_rate_per_s": {"100 °C": {"r²SCAN": -19.2, "PBEsol": -19.6, "RPBE": -18.5, "spread": 1.1}, "400 °C": {"r²SCAN": -4.7, "PBEsol": -4.9, "RPBE": -4.3, "spread": 0.6}}, "host_settled_by_eV": {"r²SCAN": 0.12}, "in_r²SCAN": {"start's_distance_from_the_void_Å": 0.2, "at_the_start": {"neighbours": {"Si": {"count": 9, "shortest_Å": 2.67, "mean_Å": 2.82}, "W": {"count": 5, "shortest_Å": 2.95, "mean_Å": 3.21}}, "charge_e": 0.78, "volume_Å³": 7.0, "moment_μB": 0.0}, "host_atoms_displaced_over_1_Å_at_the_start": {}, "rise_in_the_cell's_pressure_on_insertion_GPa": 0.91, "estimated_change_at_a_relaxed_volume_eV": {"solution_energy": -0.06, "barrier": -0.01}, "at_the_top": {"neighbours": {"Si": {"count": 7, "shortest_Å": 2.38, "mean_Å": 2.68}, "W": {"count": 6, "shortest_Å": 3.02, "mean_Å": 3.4}}, "charge_e": 0.76, "volume_Å³": 6.9, "moment_μB": 0.0, "atoms_near": "Si -0.45 2.30 0.43; Si -0.17 -2.22 -1.01; Si 0.51 -0.78 2.28; Si -1.79 -0.08 -2.09; Si 2.31 -1.48 -0.52; Si 1.93 0.66 -1.98; W -0.26 2.00 -2.25; Si -3.07 -0.13 0.09; W -0.03 1.63 2.87; W 1.03 -2.96 1.05; W 0.35 -1.00 -3.20; Si -1.48 -2.75 1.71"}, "moving_most_across_the_top": "the guest", "at_the_end": {"neighbours": {"Si": {"count": 6, "shortest_Å": 2.63, "mean_Å": 2.73}, "W": {"count": 5, "shortest_Å": 2.97, "mean_Å": 3.23}}, "charge_e": 0.78, "volume_Å³": 7.1, "moment_μB": 0.0}, "jump_Å": 2.62, "neighbours_left_behind": 9, "other_atoms_that_moved_over_1_Å": ["Si 2.8", "Si 1.2"], "band": [[0.0, 0.0], [0.1, 0.2], [0.3, 0.21], [0.7, 0.38], [0.8, 0.62], [1.2, 1.39], [1.8, 2.17], [2.5, 1.89], [2.7, 1.63], [2.9, 1.59], [2.6, 1.4]], "other_bands'_tops_eV": ["2.60", "3.15 (unfinished)", "3.17 (unfinished)", "3.40 (unfinished)"], "moved_with_spin": false, "rise_in_the_cell's_pressure_from_start_to_top_GPa": 0.16}}, {"cell": 2, "barrier_eV": {"PBEsol": 2.24, "RPBE": 2.04}, "end_over_start_eV": {"PBEsol": 1.89, "RPBE": 1.57}, "log10_of_the_hop's_rate_per_s": {"100 °C": {"r²SCAN": -14.0, "PBEsol": -17.4, "RPBE": -14.7, "spread": 3.4}, "400 °C": {"r²SCAN": -1.8, "PBEsol": -3.6, "RPBE": -2.1, "spread": 1.8}}, "in_r²SCAN": {"start's_distance_from_the_void_Å": 0.4, "at_the_start": {"neighbours": {"Si": {"count": 8, "shortest_Å": 2.61, "mean_Å": 2.8}, "W": {"count": 5, "shortest_Å": 2.85, "mean_Å": 3.24}}, "charge_e": 0.77, "volume_Å³": 7.1, "moment_μB": 0.0}, "host_atoms_displaced_over_1_Å_at_the_start": {"Si": 2, "W": 1}, "rise_in_the_cell's_pressure_on_insertion_GPa": 1.2, "estimated_change_at_a_relaxed_volume_eV": {"solution_energy": -0.05, "barrier": -0.12}, "at_the_top": {"neighbours": {"Si": {"count": 7, "shortest_Å": 2.38, "mean_Å": 2.66}, "W": {"count": 5, "shortest_Å": 3.04, "mean_Å": 3.29}}, "charge_e": 0.76, "volume_Å³": 6.9, "moment_μB": 0.0, "atoms_near": "Si -1.16 -0.65 -1.97; Si 2.24 0.86 -0.69; Si -0.12 1.01 2.42; Si 0.75 -1.45 2.06; Si -1.58 -1.56 1.48; Si -1.94 2.01 0.36; Si -0.04 2.81 -1.07; W 2.25 0.78 1.88; W 0.83 1.23 -2.69; W -1.90 -2.64 -0.69; W -2.12 1.56 -2.12; Si -3.39 -0.35 -0.97"}, "moving_most_across_the_top": "the guest", "at_the_end": {"neighbours": {"Si": {"count": 7, "shortest_Å": 2.54, "mean_Å": 2.67}, "W": {"count": 5, "shortest_Å": 2.97, "mean_Å": 3.28}}, "charge_e": 0.77, "volume_Å³": 6.9, "moment_μB": 0.0}, "jump_Å": 3.29, "neighbours_left_behind": 8, "other_atoms_that_moved_over_1_Å": ["Si 1.2"], "band": [[0.0, 0.0], [0.4, 0.13], [1.0, 0.56], [1.5, 1.04], [2.1, 1.77], [2.5, 1.98], [3.0, 1.93], [3.1, 1.85], [3.2, 1.7], [3.2, 1.45], [3.3, 1.27]], "other_bands'_tops_eV": ["2.36 (unfinished)", "4.03 (unfinished)"], "proposed_paths_that_gave_no_band": 1, "moved_with_spin": false, "rise_in_the_cell's_pressure_from_start_to_top_GPa": 1.15}}, {"cell": 3, "took_the_site_of_a_host_atom": "Si", "doubts": ["Some of these results are doubtful; see the notes after them."], "solution_energy_eV": {"r²SCAN": 1.07, "PBEsol": 1.16}, "barrier_eV": {"r²SCAN": 1.75, "PBEsol": 1.72, "RPBE": 1.6}, "top_over_the_element_eV": {"r²SCAN": 2.83, "PBEsol": 2.88, "RPBE": 2.67}, "end_over_start_eV": {"r²SCAN": 0.4, "PBEsol": 0.6, "RPBE": 0.57}, "log10_of_the_hop's_rate_per_s": {"100 °C": {"r²SCAN": -10.8, "PBEsol": -10.3, "RPBE": -8.8, "spread": 2.0}, "400 °C": {"r²SCAN": 0.0, "PBEsol": 0.3, "RPBE": 1.1, "spread": 1.1}}, "in_r²SCAN": {"start's_distance_from_the_void_Å": 1.9, "at_the_start": {"neighbours": {"Si": {"count": 8, "shortest_Å": 2.81, "mean_Å": 2.91}, "W": {"count": 7, "shortest_Å": 3.14, "mean_Å": 3.45}}, "charge_e": 0.8, "volume_Å³": 7.6, "moment_μB": 0.0}, "host_atoms_displaced_over_1_Å_at_the_start": {"Si": 3}, "rise_in_the_cell's_pressure_on_insertion_GPa": 2.51, "estimated_change_at_a_relaxed_volume_eV": {"solution_energy": -0.18, "barrier": -0.08}, "at_the_top": {"neighbours": {"Si": {"count": 7, "shortest_Å": 2.65, "mean_Å": 2.91}, "W": {"count": 4, "shortest_Å": 2.92, "mean_Å": 3.25}}, "charge_e": 0.8, "volume_Å³": 7.8, "moment_μB": 0.0}, "moving_most_across_the_top": "Si, 3.4 Å from the guest", "at_the_end": {"neighbours": {"Si": {"count": 9, "shortest_Å": 2.55, "mean_Å": 2.87}, "W": {"count": 5, "shortest_Å": 2.73, "mean_Å": 3.02}}, "charge_e": 0.76, "volume_Å³": 6.7, "moment_μB": 0.0}, "jump_Å": 2.21, "neighbours_left_behind": 7, "other_atoms_that_moved_over_1_Å": ["Si 2.6", "Si 2.0", "Si 1.2"], "band": [[0.0, 0.0], [0.3, 0.57], [0.5, 1.74], [0.5, 1.19], [0.4, 1.07], [0.6, 0.76], [1.2, 0.72], [1.6, 1.09], [2.1, 1.31], [2.2, 0.77], [2.2, 0.41]], "other_bands'_tops_eV": ["1.91"], "moved_with_spin": false, "rise_in_the_cell's_pressure_from_start_to_top_GPa": 0.54}, "notes_on_the_results": {"doubts": ["The motion across the top is chiefly that of other atoms, so the barrier of the hopping atom's own step may differ."]}}, {"cell": 3, "took_the_site_of_a_host_atom": "Si", "solution_energy_eV": {"r²SCAN": 0.71, "PBEsol": 0.92, "RPBE": 0.97}, "barrier_eV": {"r²SCAN": 1.48, "PBEsol": 1.34}, "top_over_the_element_eV": {"r²SCAN": 2.19, "PBEsol": 2.26, "RPBE": 2.24}, "end_over_start_eV": {"r²SCAN": 0.76, "PBEsol": 0.92, "RPBE": 0.7}, "log10_of_the_hop's_rate_per_s": {"100 °C": {"r²SCAN": -7.1, "PBEsol": -5.2, "RPBE": -4.3, "spread": 2.8}, "400 °C": {"r²SCAN": 2.0, "PBEsol": 3.1, "RPBE": 3.6, "spread": 1.6}}, "in_r²SCAN": {"start's_distance_from_the_void_Å": 2.3, "at_the_start": {"neighbours": {"Si": {"count": 10, "shortest_Å": 2.71, "mean_Å": 2.97}, "W": {"count": 5, "shortest_Å": 2.88, "mean_Å": 3.14}}, "charge_e": 0.78, "volume_Å³": 7.2, "moment_μB": 0.0}, "host_atoms_displaced_over_1_Å_at_the_start": {"Si": 3}, "rise_in_the_cell's_pressure_on_insertion_GPa": 2.09, "estimated_change_at_a_relaxed_volume_eV": {"solution_energy": -0.12, "barrier": -0.08}, "at_the_top": {"neighbours": {"Si": {"count": 7, "shortest_Å": 2.69, "mean_Å": 2.86}, "W": {"count": 5, "shortest_Å": 3.02, "mean_Å": 3.24}}, "charge_e": 0.79, "volume_Å³": 7.6, "moment_μB": 0.0}, "moving_most_across_the_top": "Si, 3.1 Å from the guest", "at_the_end": {"neighbours": {"Si": {"count": 10, "shortest_Å": 2.6, "mean_Å": 2.82}, "W": {"count": 5, "shortest_Å": 3.1, "mean_Å": 3.31}}, "charge_e": 0.78, "volume_Å³": 6.9, "moment_μB": 0.0}, "jump_Å": 2.09, "neighbours_left_behind": 6, "other_atoms_that_moved_over_1_Å": ["Si 2.7", "Si 2.1", "Si 1.8", "Si 1.7", "Si 1.2", "Si 1.1", "Si 1.0"], "band": [[0.0, 0.0], [0.4, 0.99], [0.9], [1.6, 0.72], [2.1, 0.7], [2.1, 0.82], [2.1, 0.59]], "other_bands'_tops_eV": ["2.45", "2.61 (unfinished)", "2.65 (unfinished)", "4.38 (unfinished)"], "moved_with_spin": false, "rise_in_the_cell's_pressure_from_start_to_top_GPa": 0.62}}], "run_times": ["a search for paths on the learned potential PET-MAD-S 1.6 (109 atoms): 6,248 s on 16 vCPUs (AMD EPYC).", "r²SCAN relaxations and elastic bands in our DFT code, for a guest in a void, 16 runs (109 atoms): 12 to 82 s each on one H100.", "searches for saddles and their ends with a learned potential, and not DFT, 7 runs (109 atoms): 27 to 146 s each on one shared H100.", "a search for paths on the learned potential PET-MAD-S 1.6, 2 runs (109 atoms): 2,011 to 2,652 s each on 4 vCPUs (AMD EPYC).", "searches for lower electronic states, and single points in r²SCAN, PBEsol and RPBE, in our DFT code, 8 runs (108 to 109 atoms): 24 to 64 s each on one H100.", "r²SCAN relaxation of an element's crystal in our DFT code (1 atoms): 8 s on 8 vCPUs (AMD EPYC).", "PBEsol relaxation of an element's crystal in our DFT code (1 atoms): 6 s on 8 vCPUs (AMD EPYC).", "RPBE relaxation of an element's crystal in our DFT code (1 atoms): 7 s on 8 vCPUs (AMD EPYC).", "searches for lower electronic states, and single points in r²SCAN, PBEsol and RPBE, in our DFT code, 2 runs (108 atoms): 21 to 27 s each on one H200."]}